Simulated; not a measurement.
{"formula": "In2AlAsSe3", "space_group": "Cm", "property": "Seebeck coefficient against doping and temperature", "of": {"carriers": "electrons"}, "method": {"name": "Boltzmann equation at a constant relaxation time, on r²SCAN's bands with spin–orbit coupling and without rVV10", "program": "The DFT code and BoltzTraP2 26.3.1", "known_error": "In our tests on 18 doped crystals with gaps under 1 eV in r²SCAN, it missed 76 measured coefficients by 24 μV/K in the median, and nine in ten by under 100."}, "notes": ["BoltzTraP2 interpolated the bands from 408 k-points that symmetry leaves distinct, and misses further points near the edges by about 1 meV.", "Each mass is that of one parabolic band with as many electrons and the same conductivity or Seebeck coefficient. Those are of the electrons alone, and count the undoped crystal's own among them.", "The values without an axis are for grains of all orientations side by side. In so low a symmetry the axes are the conductivity's principal ones, which are found anew at each doping and temperature.", "While one sign of carrier conducts, the coefficient depends on how the relaxation time changes with energy, and not on its length. The second set of values has scattering in proportion to the density of states, which in doped crystals missed measurements by more, nearly always falling short, and sometimes had the wrong sign.", "Doping only moves the Fermi level in the static crystal's bands, which is crude at 10²¹ per cm³. Phonon drag and polarons are left out, and whether the crystal can be so doped or so heated isn't calculated."], "caution": "Some of these results are doubtful; see the notes after them.", "values": {"net_doping_per_cm3": [1e+18, 1e+19, 1e+20, 1e+21], "seebeck_coefficient_microvolt_per_K": {"300 K": [-256, -96, -30, null], "600 K": [-349, -168, -65, null], "900 K": [-404, -225, -104, null]}, "seebeck_coefficient_with_scattering_by_density_of_states_microvolt_per_K": {"300 K": [-204, -57, 6, null], "600 K": [-289, -111, 4, null], "900 K": [-338, -153, -11, null]}, "seebeck_coefficient_by_axis_microvolt_per_K": {"best conducting": {"300 K": [-256, -96, -32, null], "600 K": [-349, -168, -71, null], "900 K": [-399, -228, -112, null]}, "second": {"300 K": [-257, -98, -32, null], "600 K": [-351, -170, -69, null], "900 K": [-413, -229, -111, null]}, "third": {"300 K": [-254, -94, -21, null], "600 K": [-344, -162, -43, null], "900 K": [-397, -211, -69, null]}}, "conductivity_over_relaxation_time_1e18_per_ohm_m_s": {"300 K": [0.17, 1.6, 11, null], "600 K": [0.16, 1.5, 10, null], "900 K": [0.14, 1.3, 9.8, null]}, "conductivity_over_relaxation_time_by_axis_1e18_per_ohm_m_s": {"best conducting": {"300 K": [0.2, 1.9, 13, null], "600 K": [0.18, 1.7, 13, null], "900 K": [0.17, 1.6, 12, null]}, "second": {"300 K": [0.2, 1.8, 13, null], "600 K": [0.18, 1.7, 12, null], "900 K": [0.17, 1.5, 12, null]}, "third": {"300 K": [0.12, 1.1, 6.6, null], "600 K": [0.11, 1.0, 6.1, null], "900 K": [0.098, 0.89, 5.5, null]}}, "undoped_seebeck_coefficient_microvolt_per_K": {"600 K": -524, "900 K": -358}, "undoped_seebeck_coefficient_with_scattering_by_density_of_states_microvolt_per_K": {"600 K": -744, "900 K": -488}, "undoped_seebeck_coefficient_by_axis_microvolt_per_K": {"best conducting": {"600 K": -268, "900 K": -172}, "second": {"600 K": -726, "900 K": -515}, "third": {"600 K": -768, "900 K": -524}}, "undoped_conductivity_over_relaxation_time_1e18_per_ohm_m_s": {"600 K": 0.00084, "900 K": 0.027}, "undoped_conductivity_over_relaxation_time_by_axis_1e18_per_ohm_m_s": {"best conducting": {"600 K": 0.0012, "900 K": 0.038}, "second": {"600 K": 0.00085, "900 K": 0.028}, "third": {"600 K": 0.00051, "900 K": 0.016}}, "undoped_carriers_of_each_sign_per_cm3": {"600 K": 4500000000000000.0, "900 K": 1.7e+17}, "fermi_level_above_the_conduction_band_bottom_eV": {"300 K": [-0.01, 0.1, 0.38, null], "600 K": [-0.08, 0.07, 0.36, null], "900 K": [-0.17, 0.03, 0.33, null]}, "conductivity_mass_in_electron_masses": {"300 K": [0.16, 0.18, 0.26, null], "600 K": [0.18, 0.19, 0.27, null], "900 K": [0.2, 0.21, 0.29, null]}, "seebeck_mass_in_electron_masses": {"300 K": [0.15, 0.16, 0.21, null], "600 K": [0.16, 0.17, 0.24, null], "900 K": [0.18, 0.18, 0.27, null]}, "highest_power_factor_over_relaxation_time_1e10_W_per_m_K2_s": {"300 K": 1.8, "600 K": 6.5, "900 K": 15}, "doping_at_that_power_factor_per_cm3": {"300 K": 2e+20, "600 K": 2e+20, "900 K": 3e+20}, "seebeck_coefficient_at_that_power_factor_microvolt_per_K": {"300 K": -32, "600 K": -60, "900 K": -89}, "with_a_coefficient_of_at_least_100_microvolt_per_K": {"highest_power_factor_over_relaxation_time_1e10_W_per_m_K2_s": {"300 K": 1.6, "600 K": 4.3, "900 K": 11}, "doping_at_that_power_factor_per_cm3": {"300 K": 5e+18, "600 K": 2e+19, "900 K": 1e+20}, "seebeck_coefficient_at_that_power_factor_microvolt_per_K": {"300 K": -136, "600 K": -131, "900 K": -100}}, "gap_of_these_bands_eV": 0.93}, "structure": {"cell": {"a": 13.566, "b": 4.05, "c": 7.021, "beta": 99.1}, "sites": [["In", "2a", 0, 0, 0], ["In", "2a", 0.2593, 0, 0.727], ["Al", "2a", 0.4927, 0, 0.4939], ["As", "2a", 0.0625, 0, 0.6678], ["Se", "2a", 0.3204, 0, 0.4061], ["Se", "2a", 0.5778, 0, 0.211], ["Se", "2a", 0.8061, 0, 0.9679]], "relaxed_in": "r²SCAN+rVV10", "starting_structure": "a calculated one, made by putting other elements into a structure from the Materials Project or the Crystallography Open Database and relaxing it with the learned potential PET-OMat"}, "ground_state": {"method": "r²SCAN+rVV10", "program": "dft", "energy_above_hull_meV_per_atom": 34, "magnetic_order": "none"}, "notes_on_the_results": {"notes": ["The bands have a gap of 0.93 eV, against a gap of 0.94 eV without spin–orbit coupling.", "Within 0.3 eV of their bottom, the conduction bands have minima at Γ (one valley).", "The undoped values hang on the gap, and the coefficient above all on the assumption that electrons and holes have the same relaxation time. At 600 K they hold only for a perfect crystal, since a real one's defects can outnumber so few carriers. At 600 K the coefficient can be tens of μV/K off, since the sums count no state over 18 kT from the Fermi level. At 300 K the gap is too wide for the sums to give them.", "A null Seebeck coefficient at one doping is where the Fermi level would lie over 0.5 eV beyond the gap, which wasn't calculated.", "The highest power factor is sought among the dopings of 10¹⁷ to 10²¹ per cm³ that give the coefficient the carriers' own sign, and leave the Fermi level within 0.5 eV of the gap. At 300, 600 and 900 K it is still rising at one of those limits. At 300, 600 and 900 K its coefficient is under 100 μV/K in size, so the carriers' own conduction of heat would leave a poor thermoelectric.", "The remaining notes are on the crystal's structure and ground state.", "At its size, the gap in r²SCAN+rVV10 is typically 20 to 40% too narrow, by our tests, and can be under half the real one."]}, "run_times": {"this_property": ["r²SCAN single point, 2 runs (7 atoms): 17 s (225 k-points) and 18 s (60 k-points) on 4 vCPUs (Intel Xeon).", "r²SCAN single point with band energies (7 atoms, 128 k-points, bands at 181 k-points): 18 s on 16 vCPUs (Intel Xeon).", "r²SCAN single point with band energies (7 atoms, 128 k-points, bands at 15 k-points): 33 s on 4 vCPUs (Intel Xeon).", "r²SCAN+SOC single point with band energies, 4 runs (7 atoms, 96 k-points): from 9 s (bands at 5 k-points) to 41 s (bands at 236 k-points) on 16 vCPUs (AMD EPYC), summing to 85 s.", "BoltzTraP2, band interpolation and Boltzmann transport (7 atoms, 12 bands, 408 irreducible k-points): 37 s on 4 vCPUs (AMD EPYC).", "BoltzTraP2, band interpolation and search for valleys (7 atoms, 12 bands, 408 irreducible k-points): 26 s on 4 vCPUs (AMD EPYC).", "Together these used 36 vCPU-minutes."]}}